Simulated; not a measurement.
{"formula": "Cs2ZnSn3Se8", "space_group": "P2_12_12_1", "property": "relaxed structure and ground state", "method": {"name": "vdW-DF2", "program": "VASP 6.6.1", "in_general": "The crystal is relaxed with density functional theory in VASP, a plane-wave PAW code, using vdW-DF2, a nonlocal van der Waals functional, with spin. DFT starts from a learned potential's guess (PET-MAD or PET-OMat) where that lies near the starting structure, and from the starting structure too where the guess goes far. A few collinear magnetic orders are tried wherever a moment survives, and the relaxation keeps the starting symmetry unless such an order lowers it. All this is at 0 K, for perfectly ordered crystals, without zero-point energy, spin–orbit coupling or a Hubbard U. VASP gives the energies, forces and stresses, and our own optimiser moves the atoms and the cell, with the stress corrected for the finite cutoff."}, "values": {"volume_Å3_per_atom": 36.84, "density_g_per_cm3": 4.25, "formation_energy_eV_per_atom": -0.684, "band_gap_eV": 0.75, "least_direct_gap_eV": 0.75, "magnetic_order": "none"}, "structure": {"cell": {"a": 8.088, "b": 13.204, "c": 19.317}, "sites": [["Cs", "4a", 0.2071, 0.1846, 0.1612], ["Cs", "4a", 0.2593, 0.1277, 0.5511], ["Zn", "4a", 0.0124, 1.0041, 0.344], ["Sn", "4a", 0.0039, 0.4856, 0.6479], ["Sn", "4a", 0.2132, 0.4281, 0.9846], ["Sn", "4a", 0.2511, 0.4445, 0.3212], ["Se", "4a", 0.008, 0.1134, 0.9618], ["Se", "4a", 0.0105, 0.1229, 0.7488], ["Se", "4a", 0.0359, 0.902, 0.2291], ["Se", "4a", 0.041, 0.8757, 0.4437], ["Se", "4a", 0.2325, 0.6258, 0.1562], ["Se", "4a", 0.2086, 0.3596, 0.8547], ["Se", "4a", 0.2221, 0.6256, 0.951], ["Se", "4a", 0.2483, 0.133, 0.3523]], "relaxed_in": "vdW-DF2", "starting_structure": "a measured one from the Crystallography Open Database", "before_relaxation": {"space_group": "P2_12_12_1", "cell": {"a": 7.815, "b": 12.653, "c": 18.375}, "sites": [["Cs", "4a", 0.2308, 0.1818, 0.1561], ["Cs", "4a", 0.2489, 0.1285, 0.5534], ["Zn", "4a", 0.015, 0.9987, 0.3469], ["Sn", "4a", 0.0018, 0.4866, 0.6508], ["Sn", "4a", 0.2285, 0.4298, 0.9851], ["Sn", "4a", 0.2385, 0.4483, 0.3186], ["Se", "4a", 0.0099, 0.1189, 0.9552], ["Se", "4a", 0.0125, 0.1146, 0.7405], ["Se", "4a", 0.0327, 0.8893, 0.2356], ["Se", "4a", 0.0377, 0.8777, 0.4527], ["Se", "4a", 0.2321, 0.62, 0.1561], ["Se", "4a", 0.2399, 0.357, 0.8555], ["Se", "4a", 0.2422, 0.6245, 0.9492], ["Se", "4a", 0.2482, 0.1313, 0.3517]]}}, "measured": ["Measured at an unlisted temperature: a = 7.815 Å, b = 12.653 Å and c = 18.375 Å (Morris et al., Chemistry of Materials, 2013; COD 4001812). The relaxed volume is 13.5% larger. In the measured cell, the relaxed fractional coordinates put every atom within 0.25 Å of its measured place."], "notes_on_the_results": {"notes": ["Relaxed Cs₂ZnSn₃Se₈: space group P2_12_12_1, 56 atoms in the primitive cell, 36.84 Å³ per atom, 4.25 g/cm³", "Neighbours: Cs1 has 9 Se at 3.77 to 4.32 Å [1 more Se at 4.74 Å]. Cs2 has 9 Se at 3.79 to 4.32 Å. Zn has 4 Se at 2.55 to 2.60 Å [ZnSe₄ tetrahedron, angles 99 to 119°]. Sn1, Sn2 and Sn3 have 4 Se at 2.57 to 2.71 Å [SnSe₄ tetrahedron, angles 96 to 117°]. Se1 and Se7 have 2 Sn at 2.66 to 2.71 Å (84 to 98° apart) and 3 Cs at 3.79 to 4.32 Å. Se2 and Se6 have 2 Sn at 2.65 to 2.70 Å (84 to 97° apart) and 2 Cs at 3.94 to 4.32 Å. Se3 has 1 Sn at 2.58 Å, 1 Zn at 2.60 Å (Sn–Se–Zn 98°) and 3 Cs (1 at 3.84, 1 at 4.07 and 1 at 4.19 Å). Se4 has 1 Sn at 2.57 Å, 1 Zn at 2.58 Å (Sn–Se–Zn 99°) and 2 Cs at 3.81 and 4.30 Å. Se5 has 1 Zn at 2.55 Å, 1 Sn at 2.59 Å (Zn–Se–Sn 106°) and 1 Cs at 3.84 Å. Se8 has 1 Zn at 2.56 Å, 1 Sn at 2.59 Å (Zn–Se–Sn 101°) and 2 Cs at 3.77 and 3.84 Å. The shortest Sn–Sn distance is 3.59 Å and Zn–Sn 3.91 Å.", "DFT ends in this structure both from the starting structure and from a learned potential's guess.", "Formation energy: −0.684 eV per atom, from bcc Cs (space group Im-3m), hcp Zn (space group P6_3/mmc), grey Sn (space group Fd-3m) and trigonal Se (space group P3_121).", "Magnetism: no moments survive from a start with parallel spins.", "Band gap (vdW-DF2): 0.75 eV, direct, at Γ."]}, "run_times": {"this_calculation": ["The learned potential PET-MAD, first guess at the structure, which DFT may not use (56 atoms): 26 s on 4 vCPUs (AMD EPYC).", "VASP, vdW-DF2 single point, 4 runs (56 atoms): from 15 min (4 k-points, spin-polarised, light settings) to 39 min (16 k-points) on 32 vCPUs, summing to 97 min.", "The learned potential PET-OMat, finite-difference Hessian to precondition DFT's relaxation, 4 runs (56 atoms): 16 to 25 s each on 4 vCPUs, summing to 78 s.", "VASP, vdW-DF2 relaxation, 4 runs (56 atoms): from 25 min (4 k-points, 3 steps) to 1.7 h (6 k-points, 8 steps) on 32 vCPUs, summing to 4.6 h.", "VASP, vdW-DF2 single point with band energies (56 atoms, 12 k-points, bands at 43 k-points): 3.6 h on 32 vCPUs (AMD EPYC).", "Together these used 314 vCPU-hours."]}}